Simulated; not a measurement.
{"title": "A matched pair for the selective deposition of HfO₂: HfCl₄, with APTES as the inhibitor, on W(110) and on Si₃N₄", "precursor": "HfCl₄ [hafnium tetrachloride]", "inhibitor": "APTES [(3-aminopropyl)triethoxysilane]", "series": ["Selective deposition: HfCl₄ [hafnium tetrachloride], after each inhibitor, on two surfaces. The first is bare W(110), and the second is amorphous Si₃N₄ with 4.3 NH₂ and 4.3 NH per nm²"], "method": "Plane-wave PAW DFT, on periodic slabs. Learned potentials quenched any glass and proposed the poses and paths, and r²SCAN+rVV10 refined the lowest, so it gives the structures, bond lengths and charges. The other functionals' energies are single points on those structures, with hybrids only where the slab has a gap. A lower pose or path may exist, and only a few sorts of first reaction were searched. On a layer those were up to three sorts at what is left of the surface, and one attack on the inhibitor.", "known_errors": "Such calculations failed our test of whether they predict a measured selectivity. A kinetic rule, which we fixed beforehand, turned their energies into a call of growth on one surface, on the other, or with no selectivity. It was right for 22 of 50 published cases (44%), where always saying “no selectivity” is right for 25. Of the 25 selective cases it got 6 and had 3 backwards, and it called 9 of the other 25 selective. Where all the functionals agreed it was right for 19 of 38. On 24 further cases it got 11, as does that same guess. This tests the slabs, the energies and that rule together, and says nothing of any one energy's accuracy. The simpler comparisons of rates that are given here weren't tested themselves, and neither they nor the methods' agreement should be read as a forecast of whether or where a film grows. Each surface is one small, ideal patch, which is taken to stay as it is. A rate is that of the most reactive site that was found, however scarce, so a face with few such sites can seem as reactive as one with many. Steps, grain boundaries, dirt, later reactions, the precursor's decomposition in the gas and the growth of nuclei are left out, so a ratio of first steps' rates isn't a film's selectivity. This method's transition states missed our check against measurements: r²SCAN+rVV10 put 18 of 19, mostly of small molecules on silicon and metals, lower against the gas than experiments do, and was off by 0.38 eV on average (76% of their mean size, or 3.7 decades in a rate at 250 °C), and rev-vdW-DF2 by 0.30 eV (59%). A second check judged r²SCAN+rVV10's mean errors by pass marks that we fixed beforehand. Its measurements are mostly of small molecules, and its desorptions mostly of weakly bound ones, near 200 K. The 55 free-energy barriers to desorption from metals were 22% off, mostly too high, which passes, but is no better than guessing one value for all (rev-vdW-DF2 was 30% off, mostly too low, and misses). Without Au and Ag r²SCAN+rVV10's error is 32%, which would miss. The 31 on bare oxides and graphite were 18% off, which passes (rev-vdW-DF2 was 29% off, and misses). The 20 prefactors of desorption were 1.5 decades off, mostly too high, which only just passes, but is no better than guessing one value for all. The 16 free-energy barriers to a first reaction on metals were 26% off, mostly too low, which misses (rev-vdW-DF2 was 26% off, mostly too low, and misses). The 14 free-energy barriers to a layer's decomposition on metals were 51% off, mostly too high, which misses, and is no better than guessing one value for all (rev-vdW-DF2 was 50% off, and misses). The worst was four times too high, in a perfect layer that left its fragments no free site, and 3 more layers gave no value. The 10 chances that a precursor reacts at a collision were 4.2 decades off, too high in 8, which misses, and is no better than guessing one value for all (rev-vdW-DF2 was 4.0 decades off, too high in 8, and misses). About half of those references are our estimates from the dose that saturates a face, whereas the calculation is for its best site. The 12 chances that H₂ or CH₄ reacts at a collision with a metal were 1.6 decades off, too high in 12, which passes (rev-vdW-DF2 was 1.0 decades off, too high in 10, and passes). The 43 full layers' densities were 27% off, which misses. On metals the outcome was right for 42 of 43 molecules that react on heating, and 18 of 27 that leave whole, which misses. Another 5 of its slowest cases hadn't ended. No rate was checked for a precursor of Mo, Ru or Hf, on a native oxide, or for any precursor on a layer. The Si₃N₄ slab isn't in its lowest form. The values here count from the slab as it was prepared, unless they say otherwise.", "definitions": "Energies are electronic ones, in eV, with no zero-point term. A binding energy, a top and a reaction energy count from the surface and the molecule apart, and are negative where they lie lower. A reaction's top is its highest saddle, or what stands in for one, and its products may lie higher still. Its barrier is that top above the whole molecule's bound state, as it's given. No barrier was searched between that state and the gas or a path's start, so the desorption barrier is taken as the binding's size. A reaction's values are those of the site where its path was followed, and its product may lie lower at another. A table of the fastest reaction's rates takes each method's own fastest at each temperature. But on a layer each reaction's way in from the gas was followed too, and gives the top where it's the harder step. A layer's loss counts from the intact layer, with any co-reactant apart. It's that of one of the better-held molecules, so a weaker one may go sooner, and the last ones later. A method that has no value for it is given r²SCAN+rVV10's in the fates. Those and the uptakes are a freshly dosed layer's, before any co-reactant. A star marks what is bound to the surface, and ·H a molecule or ligand that has taken up a hydrogen.", "rates": {"about": "Rates are by transition-state theory, from each named method's energies on r²SCAN+rVV10's structures, with a value for each temperature. The spread is the range of the methods' logarithms. rev-vdW-DF2 and optB88-vdW are close kin, so their agreement shows little. Gases are ideal, with their translation, rigid rotation, symmetry number and spin. Calculated vibrations are r²SCAN+rVV10's harmonic ones, of the whole molecule and of the surface's light atoms that it engages. A small imaginary one counts as real, and any under 50 cm⁻¹ is raised to that. Vibrations from the clean face are r²SCAN+rVV10's harmonic ones for the same sort of state without the inhibitor, so they leave out any entropy that crowding takes. Estimated vibrations come from a rule of ours, which turns a gas's rigid motions into soft vibrations and is fitted to calculated ones, so their prefactors are only typical ones. On 919 calculated states, most of them outside that fit, it misses the free energy's thermal part by 12% on average (about 13-fold in a rate at 280 °C), and by far more with bulky ligands, so it's shifted to match a like calculated state where there is one. Every site is taken to cover 0.2 nm², to match the calculated one, to ignore its neighbours and to trap each molecule that strikes it while it's empty. Desorption follows from that by detailed balance. “At once” marks a constant over kT/h, about 10¹³ s⁻¹, where this theory fails and no spread is given. A reaction's rate is how fast an unreacted site is converted for good, if that were its only reaction. A product can fall back until its by-product leaves, or until a further step uses it up, which is assumed to take a second. Only the time that a site spends unreacted is counted, so a rate can exceed that step's. A layer's group that leaves as a molecule counts as lost only once it's in the gas. An H atom that splits off an arriving molecule on a metal is assumed not to return. The rate includes the wait for a molecule, so it can't exceed the collisions, and methods that all reach that limit may still differ on the barrier. Tunnelling, other conformers and a weakly bound molecule's free gliding are left out, so the spread isn't the whole error. These are single steps on an ideal face, and not rates of growth.", "celsius": [150, 250, 350], "pressures_Pa": {"precursor": 10, "inhibitor": 100}}, "surfaces": {"W(110)": {"is": "bare W(110)", "work_function_eV": {"r²SCAN+rVV10": 4.99}}, "Si₃N₄": {"is": "amorphous Si₃N₄ with 4.3 NH₂ and 4.3 NH per nm²", "note": "This is one patch of 1.2 nm² of one glass, whose sites differ from each other and from other patches'. Its top has tetrahedra that share an edge, which may be unusually reactive.", "slab's_band_edges_from_the_vacuum_eV": {"r²SCAN+rVV10": {"highest_filled": -4.53, "lowest_empty": -0.76}, "HSE06-D3(BJ)": {"highest_filled": -5.15, "lowest_empty": -0.75}}}}, "precursor_on_the_clean_surfaces": {"W(110)": {"cell": "1.13 nm², 64 atoms before the gas, 3×3 k-points and 510 eV", "whole_molecule": {"held_by": "4 bonds between its Hf and the face's W and 3 bonds between its Cl and the face's W", "shortest_distances_Å": {"its Hf to the face's W": 2.76, "its Cl to the face's W": 2.51}, "its_most_stretched_bond": "Hf–Cl, by 10%", "bader_charge_of_the_bound_molecule_e": -0.65, "binding_energy_eV": {"r²SCAN+rVV10": -3.09, "rev-vdW-DF2": -2.74, "optB88-vdW": -2.7, "spread": "0.39 eV (13%)"}, "vibrations": "calculated", "desorption": {"log10_prefactor_per_second_at_250_C": 17.4, "log10_rate_constant_per_second": {"r²SCAN+rVV10": [-18.1, -11.3, -6.7], "rev-vdW-DF2": [-14.0, -8.0, -3.9], "optB88-vdW": [-13.5, -7.6, -3.6], "spread": [4.6, 3.7, 3.1]}}}, "fastest_reaction_by_r²SCAN+rVV10_at_250_C": {"equation": "HfCl₄ → HfCl₃* + Cl*", "doubts": ["Some of these results are doubtful; see the notes after them."], "sort": "scission of its Hf–Cl bond", "lengths_at_its_top_Å": {"Hf–Cl, parting": 3.27}, "bader_charge_of_the_gas's_atoms_at_its_end_e": -1.16, "reaction_energy_eV": {"rev-vdW-DF2": -2.66, "optB88-vdW": -2.48}, "vibrations": "calculated", "log10_prefactor_per_second_at_250_C": 12.2, "notes_on_the_results": {"doubts": ["By r²SCAN+rVV10 at 250 °C its product mostly falls back, so its rate rests on the assumed further step, and would be higher if that is quicker, as when its parts move apart on the metal or one of them desorbs."]}}}, "Si₃N₄": {"cell": "1.16 nm², 105 atoms before the gas, 1×1 k-points and 510 eV", "whole_molecule": {"held_by": "2 bonds between its Hf and the face's N and 1 hydrogen bond between its Cl and the face's H", "shortest_distances_Å": {"its Hf to the face's N": 2.32, "its Cl to the face's H": 2.37}, "its_most_stretched_bond": "Hf–Cl, by 7%", "bader_charge_of_the_bound_molecule_e": -0.2, "binding_energy_eV": {"r²SCAN+rVV10": -2.08, "rev-vdW-DF2": -1.84, "optB88-vdW": -2.03, "HSE06-D3(BJ)": -2.35, "ωB97M-V": -2.29, "spread": "0.51 eV (25%)"}, "vibrations": "calculated", "desorption": {"log10_prefactor_per_second_at_250_C": 17.7, "log10_rate_constant_per_second": {"r²SCAN+rVV10": [-5.6, -1.1, 1.9], "rev-vdW-DF2": [-2.8, 1.1, 3.8], "optB88-vdW": [-5.0, -0.7, 2.3], "HSE06-D3(BJ)": [-8.9, -3.8, -0.3], "ωB97M-V": [-8.2, -3.2, 0.1], "spread": [6.1, 4.9, 4.1]}}}, "fastest_reaction_by_r²SCAN+rVV10_at_250_C": {"equation": "N–H* + HfCl₄ → N–HfCl₃* + HCl", "sort": "exchange of its Cl with the face's N–H", "lengths_at_its_top_Å": {"N–H, parting": 1.52, "Hf–Cl, parting": 4.18, "Hf–N, forming": 2.13}, "reaction_energy_with_the_by_product_in_the_gas_eV": {"r²SCAN+rVV10": -0.81, "rev-vdW-DF2": -0.64, "optB88-vdW": -0.76, "HSE06-D3(BJ)": -1.02, "ωB97M-V": -0.99, "spread": "0.38 eV (47%)"}, "desorption_barrier_of_the_by_product_eV": {"r²SCAN+rVV10": 0.48, "rev-vdW-DF2": 0.44, "optB88-vdW": 0.48, "HSE06-D3(BJ)": 0.49, "ωB97M-V": 0.37, "spread": "0.12 eV (25%)"}, "vibrations": "calculated", "log10_prefactor_per_second_at_250_C": 12.0}}}, "inhibitor_on_the_clean_surfaces": {"W(110)": {"cell": "1.13 nm², 64 atoms before the gas, 3×3 k-points and 540 eV", "doubts": ["Some of these results are doubtful; see the notes after them."], "whole_molecule": {"held_by": "1 bond between its N and the face's W and 2 bonds between its O and the face's W", "shortest_distances_Å": {"its N to the face's W": 2.3, "its O to the face's W": 2.31}, "bader_charge_of_the_bound_molecule_e": -0.19, "binding_energy_eV": {"r²SCAN+rVV10": -2.89, "rev-vdW-DF2": -2.46, "optB88-vdW": -2.54, "spread": "0.43 eV (15%)"}, "vibrations": "calculated", "desorption": {"log10_prefactor_per_second_at_250_C": 21.2, "log10_rate_constant_per_second": {"r²SCAN+rVV10": [-12.9, -6.3, -1.9], "rev-vdW-DF2": [-7.8, -2.2, 1.5], "optB88-vdW": [-8.7, -3.0, 0.9], "spread": [5.1, 4.1, 3.4]}}}, "fastest_reaction_by_r²SCAN+rVV10_at_250_C": {"equation": "APTES → Si(OEt)₂(C₃H₈N)* + OEt*", "doubts": ["Some of these results are doubtful; see the notes after them."], "sort": "scission of its Si–OEt bond", "lengths_at_its_top_Å": {"Si–O, parting": 2.18}, "bader_charge_of_the_gas's_atoms_at_its_end_e": -1.11, "vibrations": "calculated", "notes_on_the_results": {"doubts": ["Its reaction energy is that of a lower form of the product, to which no way was calculated."]}}, "other_reactions": [{"equation": "APTES → C₉H₂₂NO₃Si* + H*, by C–H scission", "doubts": ["Some of these results are doubtful; see the notes after them."], "notes_on_the_results": {"doubts": ["Its reaction energy is that of a lower form of the product, to which no way was calculated."]}}], "notes_on_the_results": {"doubts": ["One of its paths starts from a minimum at about -3.2 eV in r²SCAN+rVV10, which lies below the bound molecule but wasn't counted as whole. A molecule that settles there is held more firmly, and may face higher barriers, than is given."]}}, "Si₃N₄": {"cell": "1.16 nm², 105 atoms before the gas, 1×1 k-points and 540 eV", "doubts": ["Some of these results are doubtful; see the notes after them."], "whole_molecule": {"held_by": "1 bond between its N and the face's Si, 1 hydrogen bond between its H and the face's N and 2 hydrogen bonds between its O and the face's H", "shortest_distances_Å": {"its N to the face's Si": 2.04, "its H to the face's N": 1.91, "its O to the face's H": 2.04}, "bader_charge_of_the_bound_molecule_e": -0.02, "binding_energy_eV": {"r²SCAN+rVV10": -1.37, "rev-vdW-DF2": -1.25, "optB88-vdW": -1.55, "HSE06-D3(BJ)": -1.45, "ωB97M-V": -1.42, "spread": "0.30 eV (22%)"}, "vibrations": "calculated", "desorption": {"log10_prefactor_per_second_at_250_C": 20.7, "log10_rate_constant_per_second": {"r²SCAN+rVV10": [5.8, 8.7, 10.6], "rev-vdW-DF2": [7.2, 9.8, 11.5], "optB88-vdW": [3.6, 6.9, 9.1], "HSE06-D3(BJ)": [4.8, 7.9, 9.9], "ωB97M-V": [5.2, 8.1, 10.1], "spread": [3.6, 2.9, 2.4]}}}, "fastest_reaction_by_r²SCAN+rVV10_at_250_C": {"equation": "APTES → SiC₉H₂₃NO₃*, with new covalent bonds, with further changes of bonds", "doubts": ["Some of these results are doubtful; see the notes after them."], "sort": "a reaction in which the face's N–Si bond parts", "lengths_at_its_top_Å": {"N–Si, parting": 2.45, "N–Si, forming": 2.3}, "bader_charge_of_the_gas's_atoms_at_its_end_e": 0.0, "vibrations": "calculated", "log10_prefactor_per_second_at_250_C": 14.5, "notes_on_the_results": {"doubts": ["Bonds other than its own changed too, and the energies include that.", "Its reaction energy is that of a lower form of the product, to which no way was calculated."]}}, "other_reactions": [{"equation": "APTES → C₉H₂₂NO₃Si* + H*, by N–H scission, opening one of the face's Si–N bonds", "doubts": ["Some of these results are doubtful; see the notes after them."], "notes_on_the_results": {"doubts": ["At 250 °C its product mostly falls back.", "On its path the molecule comes near its periodic image, so the values include that contact.", "Its reaction energy is that of a lower form of the product, to which no way was calculated."]}}, {"equation": "N–H* + APTES → N–Si(OEt)₂(C₃H₈N)* + EtOH", "doubts": ["Some of these results are doubtful; see the notes after them."], "r²SCAN+rVV10": {"reaction_energy_with_the_by_product_in_the_gas_eV": 0.1, "the_same_with_the_product_settled_to_a_lower_form_which_the_rates_do_not_use_eV": -0.16}, "notes_on_the_results": {"doubts": ["Its saddle is DFT's version of a proposed path's top, and wasn't joined to the reactants and the product, so a higher one may lie on the way."]}}, {"equation": "NH₂* + APTES → C₉H₂₂NO₃Si* + NH₃", "doubts": ["Some of these results are doubtful; see the notes after them."], "r²SCAN+rVV10": {"reaction_energy_with_the_by_product_in_the_gas_eV": -0.78}, "notes_on_the_results": {"doubts": ["On its path the molecule comes near its periodic image, so the values include that contact."]}}], "notes_on_the_results": {"doubts": ["The bound molecule comes within 2.4 Å of its periodic image, so its energy includes that contact."]}}}, "inhibitor_layers": {"W(110)": {"form": "a layer of SiC₇H₁₈NO₂ and C₂H₅O from APTES, held by Si–W, O–W and N–W bonds (APTES → SiC₇H₁₈NO₂* + C₂H₅O*)", "molecules_in_the_cell": 2, "molecules_per_nm2": 1.3, "height_Å": 5.8, "bonds_to_the_face_of_its_largest_fragment": {"N–W": {"for_each_molecule": 1.0, "mean_Å": 2.3}, "Si–W": {"for_each_molecule": 1.5, "mean_Å": 2.6}, "O–W": {"for_each_molecule": 1.5, "mean_Å": 2.32}, "C–W": {"for_each_molecule": 0.5, "mean_Å": 2.62}}, "share_of_the_face_hidden_from_above": 0.91, "widest_opening_from_above_Å": 1.2, "widest_opening_with_one_missing_Å": 5.9, "energy_of_adding_the_first_eV": {"r²SCAN+rVV10": -4.26, "rev-vdW-DF2": -3.84, "optB88-vdW": -3.89, "spread": "0.42 eV (10%)"}, "loss_by_heat": {"equation": "C₇H₁₈NO₂Si* → C₃H₈N* + C₄H₁₀O₂Si*", "doubts": ["Some of these results are doubtful; see the notes after them."], "vibrations": "calculated and estimated", "log10_rate_of_crossing_its_top_per_molecule_per_second": {"r²SCAN+rVV10": [1.2, 3.5, 5.0], "rev-vdW-DF2": [1.8, 4.0, 5.5], "optB88-vdW": [1.0, 3.3, 4.9], "spread": [0.8, 0.7, 0.6]}, "notes_on_the_results": {"doubts": ["By r²SCAN+rVV10 at 250 °C its product mostly falls back, so its rate of crossing is an upper limit on its decomposing by this path.", "In C₇H₁₈NO₂Si* → C₃H₈N* + C₄H₁₀O₂Si* nothing was followed to the gas. Its products lie where the path ended, which may be far above their lowest places. So the molecule may decompose nearly as fast as it crosses that top.", "Its molecules also rest on the face by a fully bonded N, O or S. Scissions at that atom weren't searched, so the layer may go far sooner than this."]}}}, "Si₃N₄": {"form": "a layer of SiC₉H₂₂NO₃ and H from APTES, held by N–Si bonds, in which each molecule has opened one of the face's own bonds (APTES → SiC₉H₂₂NO₃* + H*)", "molecules_in_the_cell": 2, "molecules_per_nm2": 1.7, "height_Å": 8.4, "bonds_to_the_face": {"N–Si": {"for_each_molecule": 1.0, "mean_Å": 1.72}}, "share_of_the_face_hidden_from_above": 0.8, "widest_opening_from_above_Å": 3.4, "widest_opening_with_one_missing_Å": 6.3, "face's_protons_left_in_the_cell": {"N–H": 17}, "energy_of_adding_the_first_eV": {"r²SCAN+rVV10": -1.66, "rev-vdW-DF2": -1.39, "optB88-vdW": -1.68, "HSE06-D3(BJ)": -1.72, "ωB97M-V": -1.71, "spread": "0.33 eV (20%)"}, "loss_by_heat": {"equation": "C₉H₂₂NO₃Si* → C₉H₂₀O₃Si + NH₂*", "doubts": ["Some of these results are doubtful; see the notes after them."], "reaction_energy_with_the_by_product_in_the_gas_eV": {"r²SCAN+rVV10": 1.59, "rev-vdW-DF2": 1.47, "optB88-vdW": 1.93, "HSE06-D3(BJ)": 1.73, "ωB97M-V": 1.78, "spread": "0.46 eV (29%)"}, "vibrations": "calculated", "log10_rate_per_molecule_per_second": {"r²SCAN+rVV10": [-20.1, -13.9, -9.6], "rev-vdW-DF2": [-18.4, -12.5, -8.4], "optB88-vdW": [-19.0, -13.0, -8.9], "HSE06-D3(BJ)": [-20.1, -13.9, -9.7], "ωB97M-V": [-21.6, -15.1, -10.7], "spread": [3.2, 2.6, 2.3]}, "notes_on_the_results": {"doubts": ["On its path the molecule comes near its periodic image, so the values include that contact."]}}, "notes_on_the_results": {"doubts": ["By r²SCAN+rVV10 this form wouldn't be taken up in 100 s at 100 Pa and then stay for a second, between 100 and 300 °C, so the layer may not form."]}}}, "precursor_on_a_full_layer": {"W(110)": {"note": "These take the layer as given, though r²SCAN+rVV10 doesn't show it to stay at 150 or 250 or 350 °C.", "cell": "1.48 nm², with 158 atoms in the slab and its layer, 2×2 k-points and a cutoff of 540 eV", "whole_molecule": {"held_by": "no bond or hydrogen bond, going by distances", "shortest_distances_Å": {"its Hf to an inhibitor's H": 3.09}, "height_of_its_Hf_above_the_undisturbed_layer's_highest_heavy_atom_Å": 1.4, "bader_charge_of_the_bound_molecule_e": -0.15, "binding_energy_eV": {"r²SCAN+rVV10": -0.5, "rev-vdW-DF2": -0.45, "optB88-vdW": -0.64, "spread": "0.19 eV (38%)"}, "vibrations": "estimated", "desorption": {"log10_prefactor_per_second_at_250_C": 16.5, "log10_rate_constant_per_second": {"r²SCAN+rVV10": [11.9, 12.8, "at once"], "rev-vdW-DF2": [12.4, "at once", "at once"], "optB88-vdW": [10.2, 11.4, 12.2], "spread": [2.2, null, null]}}}, "other_reactions": [{"equation": "[C₂H₅O]* + HfCl₄ → Cl* + [C₂H₅O]HfCl₃, where the inhibitor's group is in square brackets", "doubts": ["Some of these results are doubtful; see the notes after them."], "r²SCAN+rVV10": {"reaction_energy_with_the_by_product_in_the_gas_eV": -0.55}, "notes_on_the_results": {"doubts": ["The surface without what leaves was built afresh from the undisturbed layer, which gave a lower form than the search's own. No path to that form was searched.", "In DFT its products didn't keep the equation's bonds while they lay together on the surface, so only their energy apart is given.", "The search met a form of the layer that lies 0.22 eV below the one that it was given, and its energies count from that."]}}], "notes_on_the_results": {"doubts": ["The search met a form of the layer that lies 0.22 eV below the one that it was given, and its energies count from that."]}}, "Si₃N₄": {"note": "These take the layer as given, though r²SCAN+rVV10 doesn't show it to stay at 150 or 250 or 350 °C.", "cell": "1.16 nm², with 179 atoms in the slab and its layer, 1×1 k-points and a cutoff of 540 eV", "whole_molecule": {"held_by": "bonding of its Hf to the face's N and hydrogen bonding of its Cl to the face's H", "shortest_distances_Å": {"its Cl to the face's H": 2.27, "its Hf to the face's N": 2.34}, "height_of_its_Hf_above_the_undisturbed_layer's_highest_heavy_atom_Å": -4.8, "bader_charge_of_the_bound_molecule_e": -0.15, "binding_energy_eV": {"r²SCAN+rVV10": -1.85, "rev-vdW-DF2": -1.63, "optB88-vdW": -1.78, "HSE06-D3(BJ)": -2.14, "ωB97M-V": -1.95, "spread": "0.51 eV (28%)"}, "vibrations": "estimated", "desorption": {"log10_prefactor_per_second_at_250_C": 17.1, "log10_rate_constant_per_second": {"r²SCAN+rVV10": [-4.7, -0.5, 2.3], "rev-vdW-DF2": [-2.1, 1.6, 4.1], "optB88-vdW": [-3.9, 0.2, 2.9], "HSE06-D3(BJ)": [-8.1, -3.3, 0.0], "ωB97M-V": [-6.0, -1.5, 1.4], "spread": [6.0, 4.9, 4.1]}}}, "fastest_reaction_by_r²SCAN+rVV10_at_250_C": {"equation": "N–H* + HfCl₄ → N–HfCl₃* + HCl", "doubts": ["Some of these results are doubtful; see the notes after them."], "sort": "exchange of its Cl with the face's N–H", "lengths_at_its_top_Å": {"N–H, parting": 2.56, "Hf–Cl, parting": 3.95, "Hf–N, forming": 2.06}, "reaction_energy_with_the_by_product_in_the_gas_eV": {"r²SCAN+rVV10": -0.06, "rev-vdW-DF2": 0.04, "optB88-vdW": -0.11, "HSE06-D3(BJ)": -0.36, "ωB97M-V": -0.21, "spread": "0.40 eV"}, "desorption_barrier_of_the_by_product_eV": {"r²SCAN+rVV10": 0.85, "rev-vdW-DF2": 0.81, "optB88-vdW": 0.86, "HSE06-D3(BJ)": 0.85, "ωB97M-V": 0.75, "spread": "0.11 eV (13%)"}, "vibrations": "calculated and from the clean face and estimated", "log10_prefactor_per_second_at_250_C": 13.1, "notes_on_the_results": {"doubts": ["The search met a form of the layer that lies 0.24 eV below the one that it was given, and its energies count from that.", "Other bonds changed too, or an inhibitor was pushed up, and the energies include that."]}}, "notes_on_the_results": {"doubts": ["The search met a form of the layer that lies 0.24 eV below the one that it was given, and its energies count from that."]}}}, "precursor_on_a_layer_with_one_molecule_missing": {"W(110)": {"note": "These take the layer as given, though r²SCAN+rVV10 doesn't show it to stay at 150 or 250 or 350 °C.", "cell": "1.48 nm², with 121 atoms in the slab and its layer, 2×2 k-points and a cutoff of 540 eV", "not_searched": ["No further reaction was searched, since in the learned potential the precursor reacts freely with the face itself."], "whole_molecule": {"held_by": "bonding of its Hf to the face's W and bonding of its Cl to the face's W", "shortest_distances_Å": {"its Cl to the face's W": 2.52, "its Hf to the face's W": 2.8}, "height_of_its_Hf_above_the_undisturbed_layer's_highest_heavy_atom_Å": -2.2, "bader_charge_of_the_bound_molecule_e": -0.8, "binding_energy_eV": {"r²SCAN+rVV10": -3.29, "rev-vdW-DF2": -2.94, "optB88-vdW": -2.98, "spread": "0.35 eV (11%)"}, "vibrations": "estimated", "desorption": {"log10_prefactor_per_second_at_250_C": 18.3, "log10_rate_constant_per_second": {"r²SCAN+rVV10": [-20.1, -12.8, -7.8], "rev-vdW-DF2": [-16.0, -9.4, -5.0], "optB88-vdW": [-16.5, -9.9, -5.3], "spread": [4.1, 3.4, 2.8]}}}, "fastest_reaction_by_r²SCAN+rVV10_at_250_C": {"equation": "HfCl₄ → HfCl₃* + Cl*", "doubts": ["Some of these results are doubtful; see the notes after them."], "sort": "scission of its Hf–Cl bond", "lengths_at_its_top_Å": {"Hf–Cl, parting": 3.12}, "reaction_energy_eV": {"r²SCAN+rVV10": -3.21, "rev-vdW-DF2": -2.82, "optB88-vdW": -2.82, "spread": "0.39 eV (12%)"}, "vibrations": "from the clean face and estimated", "log10_prefactor_per_second_at_250_C": 13.1, "notes_on_the_results": {"doubts": ["By r²SCAN+rVV10 at 250 °C its product mostly falls back, so its rate rests on the assumed further step, and would be higher if that is quicker, as when its parts move apart on the metal or one of them desorbs."]}}, "other_reactions": [{"equation": "HfCl₄ → its products* (Hf–Cl parted)", "doubts": ["Some of these results are doubtful; see the notes after them."], "r²SCAN+rVV10": {"reaction_energy_eV": -2.82}, "notes_on_the_results": {"doubts": ["No barrier was found.", "At 250 °C its product mostly falls back.", "That nothing hinders its way from the gas is the learned potential's finding alone."]}}]}, "Si₃N₄": {"note": "These take the layer as given, though r²SCAN+rVV10 doesn't show it to stay at 150 or 250 or 350 °C.", "cell": "1.16 nm², with 142 atoms in the slab and its layer, 1×1 k-points and a cutoff of 540 eV", "whole_molecule": {"held_by": "bonding of its Hf to the face's N, bonding of its Hf to an inhibitor's N, hydrogen bonding of its Cl to the face's H and hydrogen bonding of its Cl to an inhibitor's H", "shortest_distances_Å": {"its Hf to the face's N": 2.43, "its Hf to an inhibitor's N": 2.43}, "height_of_its_Hf_above_the_undisturbed_layer's_highest_heavy_atom_Å": -5.0, "bader_charge_of_the_bound_molecule_e": -0.22, "binding_energy_eV": {"r²SCAN+rVV10": -2.36, "rev-vdW-DF2": -2.1, "optB88-vdW": -2.35, "HSE06-D3(BJ)": -2.65, "ωB97M-V": -2.6, "spread": "0.55 eV (23%)"}, "vibrations": "estimated", "desorption": {"log10_prefactor_per_second_at_250_C": 18.8, "log10_rate_constant_per_second": {"r²SCAN+rVV10": [-9.3, -3.9, -0.3], "rev-vdW-DF2": [-6.3, -1.5, 1.8], "optB88-vdW": [-9.2, -3.8, -0.2], "HSE06-D3(BJ)": [-12.8, -6.7, -2.7], "ωB97M-V": [-12.2, -6.2, -2.2], "spread": [6.5, 5.2, 4.5]}}}, "other_reactions": [{"equation": "[C₉H₂₁NO₃Si]H* + HfCl₄ → [C₉H₂₁NO₃Si]HfCl₃* + HCl, where the inhibitor's group is in square brackets", "r²SCAN+rVV10": {"reaction_energy_with_the_by_product_in_the_gas_eV": -0.19}, "notes_on_the_results": {"doubts": ["It rises to its products, with no saddle.", "In the learned potential its products didn't keep the equation's bonds while they lay together on the surface, so only their energy apart is given."]}}]}}, "comparison": {"about": "These are calculated steps on ideal slabs, and no forecast of whether or where a film grows, even where the methods agree. A rule that we built on such steps called 22 of 50 published cases of selective deposition rightly (44%), where always saying “no selectivity” gets 25. What follows comes from the same states as the rates above. The precursor's uptake is how often an empty site gains it for at least a second. Where the bound molecule stays that long, every collision is assumed to count, less any that a calculated saddle before that state turns back. Otherwise it's the collisions times the chance of its likeliest reaction that leaves its central atom there. It has a range where a product can fall back or carry that atom off, or where the whole molecule, if it ignored its neighbours, would fill most sites but leaves within a second, as the further step that uses that state up takes a second or no time. Where r²SCAN+rVV10 has a by-product leave within that second, its calculated exit is the further step, and gives no range. By our own criterion the inhibitor stays where a lone molecule takes the layer's form within 100 s at 100 Pa, and then can't return to the gas within a second. A form that loses an H to a metal, or an acidic one to a bare metallic nitride's N or a metal's adsorbed O (whose hop to the metal is assumed), stays instead unless it's over 0.2 eV uphill in free energy, with that H adsorbed or gone as H₂ at 0.1 Pa, and always where we lack the H's energy. The layer is then taken to be complete, unless heat removes one of its molecules, or takes one over the top of a scission on a metal (other than a β hydrogen's), within a second, which may only thin it, and the precursor then has no rate. Nor has it where a form that wouldn't last crosses such a top, or loses one of two fragments other than H, sooner than it returns to the gas. Otherwise, where no form stays the surface is taken to be clean, though a few molecules may still break there, and where only another form does, whose layer wasn't calculated, the precursor has no rate. A layer is full by our own cut-off on what a further molecule gains, and a missing molecule's site is as it was before the inhibitor came. Further bonds, cross-links and reactions of a molecule's leftover ligands are left out, and only a few sorts of loss were searched. A form that has given off a by-product is assumed not to return, though on a hydroxylated oxide it might, by taking a neighbouring OH's proton.", "the_inhibitor's_fate": {"W(110)": {"note": "These leave out a possible way of decomposing, which wasn't searched.", "r²SCAN+rVV10": ["thins or decomposes", "thins or decomposes", "thins or decomposes"], "rev-vdW-DF2": ["thins or decomposes", "thins or decomposes", "thins or decomposes"], "optB88-vdW": ["thins or decomposes", "thins or decomposes", "thins or decomposes"]}, "Si₃N₄": {"r²SCAN+rVV10": ["doesn't stay by the paths that were found", "has no known fate (its layer's energies and a lone molecule's disagree)", "doesn't stay"], "rev-vdW-DF2": ["doesn't stay by the paths that were found", "doesn't stay by the paths that were found", "doesn't stay"], "optB88-vdW": ["has no known fate (its layer's energies and a lone molecule's disagree)", "has no known fate (its layer's energies and a lone molecule's disagree)", "doesn't stay"], "HSE06-D3(BJ)": ["stays", "has no known fate (its layer's energies and a lone molecule's disagree)", "doesn't stay"], "ωB97M-V": ["doesn't stay by the paths that were found", "doesn't stay by the paths that were found", "doesn't stay"]}}, "log10_of_the_precursor's_uptake_on_W(110)_over_that_on_Si₃N₄": {"without the inhibitor": {"r²SCAN+rVV10": [0.0, 0.0, 0.0], "rev-vdW-DF2": [0.0, 0.0, 0.0], "optB88-vdW": [0.0, 0.0, 0.0], "spread": [0.0, 0.0, 0.0]}}, "at_250_C": {"the inhibitor": "By r²SCAN+rVV10, on W(110) the inhibitor thins or decomposes, and on Si₃N₄ it has no known fate (its layer's energies and a lone molecule's disagree). On W(110) heat breaks up a better-held molecule of the layer in very roughly 10^-3 s (C₇H₁₈NO₂Si* → C₃H₈N* + C₄H₁₀O₂Si*, +0.7 eV), though its fragments may rejoin. What that leaves can differ from the calculated gap. On Si₃N₄ the inhibitor would react in about 10^3.4 s, so a longer dose or a slightly lower barrier would leave some of it. By rev-vdW-DF2 and ωB97M-V, on Si₃N₄ it doesn't stay by the paths that were found.", "without the inhibitor": "By r²SCAN+rVV10, on W(110) the precursor binds by 3.1 eV and stays, and is assumed to be taken up at every collision, which is an upper limit, as any barrier on its way in is left out. On Si₃N₄ the precursor binds by 2.1 eV and stays, and is assumed to be taken up at every collision, which is an upper limit, as any barrier on its way in is left out. Its calculated uptake is within tenfold on the two by all 3 methods. It's over 1 s⁻¹ on both by all 3 methods."}}}